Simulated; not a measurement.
{"formula": "FeRh5Ga4", "space_group": "P4/mmm", "property": "altermagnetism and spin splitting", "method": {"name": "r²SCAN", "program": "dft", "known_error": "Its classing of a given order agreed with a second analysis for all 137 antiferromagnets in our tests, so it is as sure as the calculated order and structure."}, "notes": ["The remaining notes are on the crystal's structure and ground state.", "r²SCAN puts the magnetic metals Cr, Fe and Co too low in energy beside many of their compounds, so one that has been made can seem unstable, most of all where that element is among its competing phases.", "r²SCAN can give a metal moments that are too large, or that the real one lacks, and can choose the wrong order."], "values": {"is_altermagnet": false, "largest_spin_moment_within_a_sphere_μB": 3.4}, "structure": {"cell": {"a": 3, "c": 14.984}, "sites": [["Fe", "1a", 0, 0, 0], ["Rh", "1d", 0.5, 0.5, 0.5], ["Rh", "2h", 0.5, 0.5, 0.1005], ["Rh", "2h", 0.5, 0.5, 0.3004], ["Ga", "2g", 0, 0, 0.1979], ["Ga", "2g", 0, 0, 0.3995]], "relaxed_in": "r²SCAN", "starting_structure": "a calculated one from the Alexandria database"}, "ground_state": {"method": "r²SCAN", "program": "dft", "energy_above_hull_meV_per_atom": 17, "magnetic_order": "antiferromagnetic"}, "notes_on_the_results": {"notes": ["In the calculated order, spins are parallel out to 13.42 Å, and opposed in all of the Fe–Fe pairs at 14.98 Å and in none at 15.00 Å. The real crystal's pattern can be another.", "It isn't an altermagnet, since a translation takes one spin's atoms to the other's, which makes the two spins' bands the same at every k-point. None of the orders that were searched is one."]}}